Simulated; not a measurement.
{"material": "amorphous SiO₂/largely crystalline HfO₂ with an oxide layer of 50% Ca and 50% Na", "family": "dipole layers between amorphous silica and largely crystalline hafnia", "design": {"dopant": "Na", "codopant": "Ca", "share": 50}, "added_cations_1e14_per_cm2": {"Ca": 3.63, "Na": 3.63}, "method": "Learned potentials made this structure. NEP89 quenched the two films, and PET-MAD relaxed them, and then, with every mass set to 25 u, melted the middle of the stack at 5000 K, held it at 3200 K for 4.5 ps, cooled it to 1400 K in 9 ps and then to 100 K, and relaxed it. r²SCAN at 500 eV (PAW, Γ point, dipole correction) then relaxed it for up to 12 steps, towards 0.12 eV/Å. Atoms tagged 0 stayed where the potentials put them, and those tagged 2 moved as one body. The undoped stacks' and crystalline oxides' values were calculated beforehand in the DFT code, with the same PAW files. A threshold shift is the vacuum step of a blank, which is the same stack with a layer of HfO₂, less this stack's.", "check_against_measurements": "This method missed its check: for six elements, differences between mean shifts were 0.32 V off, where 0.25 was allowed and predicting no change gives 0.44. That supports a large change's direction, and not its size. The other quantities are unchecked. No measured shift was compared for Ca. No measured shift was compared for Na.", "limits": "There is no silicon channel, gate metal or fixed charge, and the layer was put at the interface by hand. The potentials have no explicit long-range electrostatics. PET-MAD's energies favour large dipoles more than r²SCAN's do, so it probably exaggerates differences between layers. The slab's free faces can set its gap. The melt's height is fixed by an assumed volume for each oxide, which the added thickness mostly repeats.", "note": "This is one small glass. Its step scatters from glass to glass by 0.6 to 1.2 V, depending on the layer, so only the mean of many is a prediction. A state's shares are as the DFT code divides it among the atoms, and another division would give other shares.", "zero_of_the_shifts": "The blank only adds HfO₂ to HfO₂, which should shift nothing, yet its vacuum step lies 0.26 ± 0.05 V from that of the stack with no layer, for an unknown cause. So the zero of these shifts is unsure by about that much, and those from the blank were mostly more negative than the measured ones.", "threshold_shift_of_all_cells_V": {"mean": -1.185, "standard_error": 0.087, "cells": 128, "mean_from_the_stack_with_no_layer": -0.92}, "r2SCAN": {"vacuum_step_hafnia_less_silica_eV": -1.519, "slab_gap_eV": 3.879, "highest_filled_state_shares": {"Si": 0.0, "O": 0.95, "Hf": 0.04, "Ca": 0.0, "Na": 0.0}, "lowest_empty_state_shares": {"Si": 0.0, "O": 0.43, "Hf": 0.57, "Ca": 0.0, "Na": 0.0}, "threshold_shift_V": -0.087, "largest_force_left_eV_per_angstrom": 0.262, "dopants": {"Ca": {"effective_coordination_number": 5.17, "oxygen_bond_angstrom": 2.305, "share_of_its_oxygens_on_Si": 0.7, "share_of_its_oxygens_on_Hf": 0.6}, "Na": {"effective_coordination_number": 3.53, "oxygen_bond_angstrom": 2.41, "share_of_its_oxygens_on_Si": 0.86, "share_of_its_oxygens_on_Hf": 0.57}}, "Si_O_Si_bridges": 38, "oxygens_on_one_Si": 20, "O_O_bonds": 0}, "structure_from_the_learned_potentials": {"cell_angstrom": [10.5, 10.5, 29.0], "elements": "Si Si O O Si O O Si O Si Si Si O O O O Si Si O O O O Si O O O O O Si O Si O O O O O Si O Si O Si O O O O O O O O O Si O Si Si Si Si O Si O O O O O Si Si O O O O O O Si O Hf O Hf O O O O O O O O O Hf O Hf Hf O O O O O O Hf Hf O Hf Hf O O O O O O Hf Hf O Hf Hf Hf O O Hf O Hf O O Hf O Hf O O Hf Hf O Hf O O O O O O Hf O O O O Hf O Hf O O O Ca Na O O Na Ca Ca O Na O Na Ca O", "tags": "01100001000110100010110101011010010101101011100000010111000111101101010122212111112121121221121211112112222111212221222222221211222111221122111111111111111111", "positions_angstrom": [[4.136, 7.156, 6.642], [7.316, 8.207, 13.54], [6.338, 0.721, 14.252], [8.192, 3.64, 8.961], [0.783, 10.255, 6.294], [3.46, 0.611, 9.326], [5.888, 6.121, 8.861], [2.625, 6.932, 11.106], [10.328, 5.417, 8.239], [1.398, 2.364, 6.788], [1.23, 7.497, 6.213], [10.27, 1.168, 15.2], [8.057, 8.201, 12.072], [1.045, 3.868, 6.364], [3.766, 2.624, 10.941], [9.166, 0.664, 9.159], [3.33, 0.616, 7.719], [4.938, 7.411, 9.258], [6.044, 4.242, 10.779], [4.761, 0.127, 7.18], [9.905, 6.749, 15.45], [3.6, 3.198, 15.422], [5.347, 4.935, 7.839], [2.188, 8.492, 11.351], [4.253, 4.158, 8.748], [5.857, 8.859, 13.249], [7.31, 9.97, 7.395], [1.498, 6.326, 10.044], [9.566, 7.873, 11.537], [4.71, 5.647, 6.523], [7.277, 3.172, 10.279], [0.608, 2.029, 8.169], [0.932, 1.259, 5.659], [0.964, 10.34, 9.696], [3.703, 7.352, 8.201], [6.056, 2.203, 9.6], [5.804, 9.42, 7.464], [4.921, 0.43, 11.84], [4.728, 3.462, 16.639], [8.168, 1.87, 7.014], [0.14, 1.262, 9.516], [9.794, 10.191, 6.891], [10.217, 6.691, 12.34], [8.205, 9.096, 14.622], [2.581, 6.143, 12.478], [0.265, 6.257, 5.77], [1.03, 7.616, 7.843], [5.348, 8.243, 6.396], [2.071, 10.156, 7.313], [5.714, 8.797, 8.967], [7.937, 3.423, 7.387], [0.171, 2.086, 10.863], [8.584, 0.428, 7.638], [3.697, 0.969, 10.906], [4.909, 3.336, 10.008], [1.325, 9.819, 11.161], [6.418, 3.913, 7.21], [10.377, 4.962, 6.677], [2.784, 7.264, 5.786], [4.198, 7.112, 10.654], [10.357, 9.373, 11.811], [8.813, 1.689, 14.62], [8.035, 2.747, 11.594], [0.256, 6.779, 9.008], [5.226, 10.363, 13.401], [1.183, 4.794, 14.822], [2.973, 2.084, 7.089], [9.647, 7.561, 9.899], [0.846, 8.879, 5.443], [2.343, 0.503, 11.746], [8.918, 4.305, 6.432], [10.344, 5.204, 15.634], [3.545, 0.353, 23.493], [10.164, 7.351, 22.029], [6.031, 2.101, 21.729], [7.755, 5.9, 19.483], [6.028, 5.6, 21.736], [0.933, 9.024, 18.675], [7.39, 1.72, 17.255], [4.697, 2.183, 17.61], [5.929, 5.78, 18.784], [2.404, 6.875, 18.79], [0.779, 9.099, 21.737], [9.696, 0.216, 16.382], [0.777, 5.602, 21.742], [8.036, 7.492, 16.223], [9.604, 2.566, 18.139], [2.252, 2.102, 23.121], [2.854, 8.933, 19.467], [8.793, 3.85, 23.498], [8.754, 2.106, 21.534], [6.765, 9.086, 16.857], [9.911, 0.428, 19.918], [3.507, 2.108, 21.537], [4.652, 7.635, 19.954], [10.164, 3.851, 22.026], [3.74, 1.926, 19.364], [0.978, 2.094, 15.898], [1.947, 3.727, 16.718], [8.341, 1.748, 19.374], [6.029, 9.1, 21.734], [7.163, 6.859, 14.432], [7.719, 3.792, 19.271], [3.505, 9.099, 21.54], [3.542, 3.85, 23.496], [8.751, 5.6, 21.541], [2.25, 5.6, 23.126], [0.841, 7.358, 17.487], [4.119, 9.219, 17.995], [7.629, 0.322, 15.821], [2.25, 9.099, 23.124], [9.226, 8.987, 19.365], [8.793, 0.354, 23.488], [8.792, 7.351, 23.499], [7.5, 9.099, 23.122], [9.818, 7.15, 19.935], [10.168, 0.351, 22.021], [6.352, 3.85, 23.547], [3.502, 5.6, 21.539], [7.501, 2.102, 23.118], [3.542, 7.35, 23.494], [4.917, 0.352, 22.023], [6.354, 0.353, 23.547], [1.102, 3.849, 23.553], [4.065, 5.681, 19.259], [7.499, 5.6, 23.124], [3.783, 4.704, 17.337], [8.0, 3.689, 17.163], [1.104, 0.352, 23.547], [1.102, 7.353, 23.557], [6.351, 7.351, 23.55], [2.45, 0.405, 19.546], [5.061, 0.342, 19.919], [9.402, 8.277, 17.457], [4.914, 3.85, 22.022], [8.754, 9.097, 21.539], [7.614, 10.383, 19.127], [2.094, 2.797, 18.417], [0.78, 2.103, 21.734], [4.914, 7.349, 22.023], [7.385, 7.887, 19.416], [5.931, 9.227, 18.892], [1.906, 7.816, 15.992], [4.45, 3.807, 19.967], [6.19, 3.924, 16.154], [9.25, 1.033, 12.353], [0.399, 4.484, 11.326], [9.109, 4.186, 15.542], [3.855, 10.324, 14.212], [3.888, 8.868, 15.875], [1.169, 7.29, 13.92], [2.507, 1.49, 14.047], [8.169, 5.821, 17.482], [3.603, 5.059, 14.022], [0.5, 0.59, 13.894], [7.522, 3.496, 13.812], [0.763, 0.906, 18.13], [0.544, 5.192, 17.183]]}, "structure_after_r2SCAN": {"cell_angstrom": [10.5, 10.5, 29.0], "elements": "Si Si O O Si O O Si O Si Si Si O O O O Si Si O O O O Si O O O O O Si O Si O O O O O Si O Si O Si O O O O O O O O O Si O Si Si Si Si O Si O O O O O Si Si O O O O O O Si O Hf O Hf O O O O O O O O O Hf O Hf Hf O O O O O O Hf Hf O Hf Hf O O O O O O Hf Hf O Hf Hf Hf O O Hf O Hf O O Hf O Hf O O Hf Hf O Hf O O O O O O Hf O O O O Hf O Hf O O O Ca Na O O Na Ca Ca O Na O Na Ca O", "tags": "01100001000110100010110101011010010101101011100000010111000111101101010122212111112121121221121211112112222111212221222222221211222111221122111111111111111111", "positions_angstrom": [[4.136, 7.156, 6.642], [7.078, 8.205, 13.226], [6.154, 0.736, 14.102], [8.192, 3.64, 8.961], [0.783, 10.255, 6.294], [3.46, 0.611, 9.326], [5.888, 6.121, 8.861], [2.624, 6.934, 11.097], [10.328, 5.417, 8.239], [1.398, 2.364, 6.788], [1.23, 7.497, 6.213], [10.04, 1.07, 14.968], [7.9, 8.18, 11.813], [1.045, 3.868, 6.364], [3.658, 2.676, 10.884], [9.166, 0.664, 9.159], [3.33, 0.616, 7.719], [4.938, 7.411, 9.258], [5.998, 4.215, 10.819], [4.761, 0.127, 7.18], [9.498, 6.726, 15.106], [3.244, 3.262, 15.007], [5.347, 4.935, 7.839], [2.144, 8.473, 11.383], [4.253, 4.158, 8.748], [5.656, 8.905, 12.927], [7.31, 9.97, 7.395], [1.488, 6.345, 10.047], [9.442, 7.843, 11.387], [4.71, 5.647, 6.523], [7.24, 3.164, 10.244], [0.608, 2.029, 8.169], [0.932, 1.259, 5.659], [0.952, 10.31, 9.657], [3.703, 7.352, 8.201], [6.01, 2.224, 9.559], [5.804, 9.42, 7.464], [4.834, 0.556, 11.762], [4.354, 3.587, 16.192], [8.168, 1.87, 7.014], [0.148, 1.248, 9.509], [9.794, 10.191, 6.891], [10.048, 6.62, 12.16], [7.934, 9.031, 14.361], [2.646, 6.108, 12.446], [0.265, 6.257, 5.77], [1.03, 7.616, 7.843], [5.348, 8.243, 6.396], [2.071, 10.156, 7.313], [5.714, 8.797, 8.967], [7.937, 3.423, 7.387], [0.163, 2.043, 10.869], [8.584, 0.428, 7.638], [3.578, 1.025, 10.874], [4.864, 3.334, 10.007], [1.256, 9.778, 11.136], [6.418, 3.913, 7.21], [10.377, 4.962, 6.677], [2.784, 7.264, 5.786], [4.2, 7.129, 10.655], [10.263, 9.299, 11.683], [8.604, 1.529, 14.341], [7.974, 2.652, 11.525], [0.256, 6.779, 9.008], [5.052, 10.385, 13.265], [0.685, 4.723, 14.408], [2.973, 2.084, 7.089], [9.578, 7.577, 9.76], [0.846, 8.879, 5.443], [2.257, 0.493, 11.697], [8.918, 4.305, 6.432], [9.891, 5.173, 15.271], [3.141, 0.428, 23.063], [9.761, 7.425, 21.599], [5.627, 2.176, 21.299], [7.325, 5.948, 19.122], [5.625, 5.675, 21.306], [0.515, 9.095, 18.293], [7.011, 1.811, 16.846], [4.39, 2.339, 17.203], [5.53, 5.886, 18.302], [1.978, 6.918, 18.44], [0.376, 9.174, 21.307], [9.434, 0.222, 16.221], [0.374, 5.676, 21.312], [7.635, 7.436, 15.883], [9.18, 2.682, 17.843], [1.848, 2.176, 22.691], [2.435, 9.0, 19.054], [8.39, 3.924, 23.068], [8.351, 2.181, 21.104], [6.327, 8.997, 16.464], [9.471, 0.501, 19.523], [3.104, 2.183, 21.107], [4.251, 7.695, 19.532], [9.761, 3.926, 21.596], [3.399, 2.028, 18.926], [0.674, 2.096, 15.617], [1.606, 3.815, 16.259], [7.895, 1.804, 18.972], [5.626, 9.175, 21.304], [6.763, 6.826, 14.031], [7.209, 3.83, 18.907], [3.102, 9.174, 21.11], [3.139, 3.925, 23.066], [8.348, 5.675, 21.111], [1.847, 5.674, 22.696], [0.4, 7.357, 17.164], [3.724, 9.294, 17.612], [7.4, 0.248, 15.658], [1.847, 9.174, 22.694], [8.859, 9.056, 18.939], [8.39, 0.428, 23.058], [8.388, 7.426, 23.069], [7.096, 9.174, 22.692], [9.453, 7.204, 19.499], [9.764, 0.426, 21.591], [5.949, 3.924, 23.117], [3.098, 5.675, 21.109], [7.098, 2.176, 22.688], [3.138, 7.425, 23.064], [4.514, 0.426, 21.593], [5.951, 0.428, 23.117], [0.698, 3.924, 23.123], [3.671, 5.754, 18.813], [7.096, 5.674, 22.694], [3.417, 4.828, 16.88], [7.547, 3.758, 16.809], [0.701, 0.427, 23.117], [0.698, 7.428, 23.127], [5.948, 7.426, 23.12], [2.122, 0.486, 19.143], [4.758, 0.442, 19.483], [8.967, 8.304, 17.052], [4.51, 3.925, 21.592], [8.35, 9.172, 21.109], [7.269, 10.404, 18.494], [1.789, 2.918, 17.998], [0.376, 2.177, 21.304], [4.511, 7.423, 21.593], [6.994, 7.936, 19.081], [5.536, 9.255, 18.485], [1.531, 7.822, 15.737], [4.087, 3.9, 19.542], [5.801, 4.061, 15.656], [9.118, 0.894, 12.16], [0.377, 4.464, 11.576], [8.654, 4.16, 15.197], [3.683, 10.288, 14.058], [3.578, 8.715, 15.552], [1.038, 7.065, 13.731], [2.29, 1.433, 13.892], [7.852, 5.832, 17.174], [4.738, 5.525, 13.408], [0.335, 0.401, 13.753], [7.127, 3.075, 13.6], [0.401, 1.082, 17.861], [0.15, 5.191, 16.793]]}, "run_times": ["melt and quench of 2 cells with the learned potential PET-MAD, 64 runs (158 atoms): 2,185 to 5,118 s each on 4 vCPUs (AMD EPYC, Intel Xeon).", "r²SCAN relaxation, 128 runs (158 atoms): 114 to 1,376 s each on 16 vCPUs (AMD EPYC, Intel Xeon).", "HSE06 single point, 4 runs (158 atoms): 381 to 628 s each on 16 vCPUs (AMD EPYC)."]}